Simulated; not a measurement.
{"formula": "Co3TeO6", "space_group": "C2/c", "property": "electric field gradients and quadrupole couplings", "method": {"name": "r²SCAN+U (U = 2.3 eV on Co)", "program": "dft", "known_error": "In our tests on 74 crystals, none a known magnet or with a U, 83 quadrupole couplings lay typically 10% from the measured ones, but small ones can be far off, and in four salts with nearly degenerate d orbitals Fe's Mössbauer splittings were mostly 1.6 to 3 times too large."}, "notes": ["The gradients are for atoms at rest. Vzz is the tensor's principal value of largest size. A coupling is the size of eQVzz/h, for the isotope's tabulated quadrupole moment Q (Stone, IAEA, INDC(NDS)-0833, 2021). A site's number counts its element's sites in the structure's order.", "Spin–orbit coupling is left out, which can move the gradients at and beside Te. In our tests it moved some heavy elements' by next to nothing, and Bi's in Bi₂Se₃ by over half.", "The gradients are those of the magnetic state, whose order, uneven filling of the orbitals or slight distortion can give a site a gradient or an asymmetry that the structure's symmetry forbids. Where it makes a site's atoms differ, the largest is given. An NQR line leaves out the hyperfine field of that order, which would split it.", "The remaining notes are on the crystal's structure and ground state.", "In our tests on oxides, the gap in r²SCAN with a U missed measured ones by 0.5 eV on average, and was about as often too wide as too narrow.", "r²SCAN+U can choose the wrong magnetic order, or give one to a crystal that really has none."], "caution": "Some of these results are doubtful; see the notes after them.", "structure": {"cell": {"a": 14.821, "b": 8.857, "c": 10.382, "beta": 95.03}, "sites": [["Co", "4e", 0, 0.1893, 0.25], ["Co", "8f", 0.0247, 0.3456, 0.5379], ["Co", "8f", 0.1398, 0.1446, 0.7687], ["Co", "8f", 0.1637, 0.2929, 0.0544], ["Co", "8f", 0.2038, 0.1381, 0.4261], ["Te", "4a", 0, 0, 0], ["Te", "8f", 0.1617, 0.4996, 0.3006], ["O", "8f", 0.0705, 0.015, 0.1627], ["O", "8f", 0.0728, 0.1602, 0.9336], ["O", "8f", 0.0728, 0.1646, 0.4386], ["O", "8f", 0.0808, 0.486, 0.9377], ["O", "8f", 0.0936, 0.346, 0.2027], ["O", "8f", 0.1038, 0.3422, 0.6968], ["O", "8f", 0.2271, 0.338, 0.8901], ["O", "8f", 0.2372, 0.3506, 0.3955], ["O", "8f", 0.2493, 0.4733, 0.1698]], "relaxed_in": "r²SCAN+U (U = 2.3 eV on Co)", "starting_structure": "a measured one from the Crystallography Open Database"}, "values": {"sites": {"Co1": {"Vzz_1e21_V_per_m2": -9.54, "asymmetry": 0.94, "Vzz_axis": "at 78° to its shortest bond (to O)", "isotope": "59Co", "quadrupole_coupling_size_MHz": 96.9, "highest_NQR_line_MHz": 18.8}, "Co2": {"Vzz_1e21_V_per_m2": 7.46, "asymmetry": 0.99, "isotope": "59Co", "quadrupole_coupling_size_MHz": 75.7, "highest_NQR_line_MHz": 14.5}, "Co3": {"Vzz_1e21_V_per_m2": -5.54, "asymmetry": 0.84, "Vzz_axis": "at 79° to its shortest bond (to O)", "isotope": "59Co", "quadrupole_coupling_size_MHz": 56.3, "highest_NQR_line_MHz": 11.1}, "Co4": {"Vzz_1e21_V_per_m2": -7.65, "asymmetry": 0.79, "Vzz_axis": "at 84° to its shortest bond (to O)", "isotope": "59Co", "quadrupole_coupling_size_MHz": 77.7, "highest_NQR_line_MHz": 15.5}, "Co5": {"Vzz_1e21_V_per_m2": -2.12, "asymmetry": 0.78, "Vzz_axis": "at 59° to its shortest bond (to O)", "isotope": "59Co", "quadrupole_coupling_size_MHz": 21.5, "highest_NQR_line_MHz": 4.31}, "Te1": {"Vzz_1e21_V_per_m2": -8.44, "asymmetry": 0.8}, "Te2": {"Vzz_1e21_V_per_m2": 4.15, "asymmetry": 0.3}, "O1": {"Vzz_1e21_V_per_m2": 11.7, "asymmetry": 0.67, "isotope": "17O", "quadrupole_coupling_size_MHz": 7.27, "highest_NQR_line_MHz": 2.03}, "O2": {"Vzz_1e21_V_per_m2": 9.17, "asymmetry": 0.45, "isotope": "17O", "quadrupole_coupling_size_MHz": 5.68, "highest_NQR_line_MHz": 1.64}, "O3": {"Vzz_1e21_V_per_m2": 7.36, "asymmetry": 0.54, "isotope": "17O", "quadrupole_coupling_size_MHz": 4.56, "highest_NQR_line_MHz": 1.3}, "O4": {"Vzz_1e21_V_per_m2": 11.2, "asymmetry": 0.31, "isotope": "17O", "quadrupole_coupling_size_MHz": 6.96, "highest_NQR_line_MHz": 2.05}, "O5": {"Vzz_1e21_V_per_m2": 11.9, "asymmetry": 0.5, "isotope": "17O", "quadrupole_coupling_size_MHz": 7.34, "highest_NQR_line_MHz": 2.11}, "O6": {"Vzz_1e21_V_per_m2": 11.1, "asymmetry": 0.52, "isotope": "17O", "quadrupole_coupling_size_MHz": 6.85, "highest_NQR_line_MHz": 1.96}, "O7": {"Vzz_1e21_V_per_m2": 11.5, "asymmetry": 0.3, "isotope": "17O", "quadrupole_coupling_size_MHz": 7.09, "highest_NQR_line_MHz": 2.09}, "O8": {"Vzz_1e21_V_per_m2": 10.4, "asymmetry": 0.33, "isotope": "17O", "quadrupole_coupling_size_MHz": 6.46, "highest_NQR_line_MHz": 1.9}, "O9": {"Vzz_1e21_V_per_m2": 8.83, "asymmetry": 0.32, "isotope": "17O", "quadrupole_coupling_size_MHz": 5.47, "highest_NQR_line_MHz": 1.61}}}, "ground_state": {"method": "r²SCAN+U", "program": "dft", "energy_above_hull_meV_per_atom": 0, "magnetic_order": "antiferromagnetic"}, "notes_on_the_results": {"notes": ["By Löwdin's projections, Co1's d orbitals hold 7.23 electrons, and dxy + dx²−y² − (dxz + dyz)/2 − dz² is −0.44, with z along the axis of Vzz; Co2's d orbitals hold 7.23 electrons, and dxy + dx²−y² − (dxz + dyz)/2 − dz² is +0.27, with z along the axis of Vzz; Co4's d orbitals hold 7.23 electrons, and dxy + dx²−y² − (dxz + dyz)/2 − dz² is −0.34, with z along the axis of Vzz. These counts move charge from anions to cations, so they compare only between sites with like neighbours, and to about 0.03 electron. A positive imbalance makes Vzz more positive, but uneven p orbitals, which aren't counted, often outweigh it.", "Where the asymmetry is near 1, Vzz's sign and axis say little.", "The remaining notes are on the crystal's structure and ground state.", "The electrons with a U may settle in several states, and this is the lowest that a search found in this cell."]}, "run_times": {"this_property": ["r²SCAN+U single point with electric field gradients (60 atoms, 60 k-points, spin-polarised): 8.7 min on 16 vCPUs (AMD EPYC).", "r²SCAN+U single point (60 atoms, 60 k-points, spin-polarised): 10 min on 16 vCPUs (AMD EPYC).", "Together these used 5.1 vCPU-hours."]}}